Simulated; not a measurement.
{"formula": "Eu(TeO3)I", "space_group": "P2_1/c", "property": "magnetic ordering temperature, exchange couplings and magnons", "method": {"name": "r²SCAN+U (U = 5.4 eV on Eu) linear response, with a classical Monte Carlo", "program": "The DFT code and UppASD 6.0.2", "known_error": "Our tests had too few crystals with such spins to give its error."}, "notes": ["These values belong to the calculated collinear order, which may well not be the real one, and another order would have others.", "The spins are turned slightly, with all the electrons free to relax, and the energy is mapped on E = −Σ J e·e over pairs of unit vectors, so a positive J favours parallel spins.", "The response is on a k-mesh of 64 points, with 252 empty bands and a smearing of 0.05 eV.", "The Curie–Weiss temperature is much rougher than an ordering temperature, and can have the wrong sign where couplings compete.", "With the same couplings, quantum spins S would have mean-field and Curie–Weiss temperatures (S + 1)/S times as large as these classical ones.", "The model leaves out the spins' dipolar energy, which matters where they order at a few kelvin.", "With a U the couplings and magnons may still be too strong. Classical spins order too low, which can hide that in the temperature.", "The values leave out spin–orbit coupling.", "The remaining notes are on the crystal's structure and ground state.", "r²SCAN puts Eu's filled 4f levels too high, which narrows the gap of a compound of divalent Eu or closes it, and its volume can be 5% too small. It also binds trivalent Eu too weakly, by about 0.6 eV for each Eu atom beyond its usual error, in our test against measurement.", "The ground state's band edges weren't searched for again with spin–orbit coupling, so its gap with that may be too wide. The ground state's two gaps alone don't show whether spin–orbit coupling has inverted the bands.", "Beside the open 4f shell of trivalent Ce, Eu or Yb, the gap in r²SCAN+rVV10 usually opens at the 4f levels, and was 4 to 8 times too narrow in our tests on five oxides.", "r²SCAN+rVV10 can choose the wrong magnetic order, or give one to a crystal that really has none."], "caution": "Some of these results are doubtful; see the notes after them.", "values": {"curie_temperature_K": null}, "structure": {"cell": {"a": 8.976, "b": 6.84, "c": 8.142, "beta": 104.17}, "sites": [["Eu", "4e", 0.0773, 0.1544, 0.3166], ["Te", "4e", 0.2377, 0.684, 0.5128], ["I", "4e", 0.3724, 0.1704, 0.6405], ["O", "4e", 0.0559, 0.6598, 0.9583], ["O", "4e", 0.1241, 0.0118, 0.8731], ["O", "4e", 0.1934, 0.62, 0.7202]], "relaxed_in": "r²SCAN+rVV10", "starting_structure": "a guess, made by putting other elements into another crystal's structure, and relaxing or resizing it with learned potentials"}, "ground_state": {"method": "r²SCAN+rVV10", "program": "dft", "energy_above_hull_meV_per_atom": 0, "magnetic_order": "ferromagnetic", "kind_of_order_is_decided_in_this_method": false}, "notes_on_the_results": {"notes": ["None of the figures below is given as a value, since its Eu has the moment of the trivalent ion, whose real orbital moment cancels its spin, so that the real crystal may lack the model's spins on Eu.", "In this calculation it is an insulator, with a gap of 0.60 eV. That is judged on a k-mesh, between whose points so narrow a gap may close. Its spins are Eu 5.99 μB, with what they induce around them.", "The chief couplings in meV, each with the first atom's number of such neighbours: Eu–Eu −0.01 (2 at 3.75 Å), +0.15 (1 at 4.16 Å), +0.04 (2 at 4.28 Å), +0.01 (1 at 5.43 Å), +0.01 (2 at 6.84 Å), +0.01 (3 at 6.87 Å).", "All of one atom's couplings add up to: Eu +0.27 meV. The model fades them out between 7 and 14 Å, and each sum is of the faded ones, though the chief couplings are given whole.", "Cooled in UppASD, the model ends in another collinear order, under 0.01 meV per spin below this order. That gain is 2.3% of the cooled state's energy. In that state the Eu–Eu pairs at 7.74 Å that are parallel in this order have a mean cosine of −1.00, and the Eu–Eu pairs at 11.21 Å that are parallel in this order have a mean cosine of −1.00.", "In a classical Monte Carlo (UppASD) the cooled state orders at 0.52 K, against 1.1 K in mean field. That state isn't the collinear order that was calculated. In two directions or three the order has next to no stiffness against a slow twist, since its couplings are weak there, or cancel. The Monte Carlo's figure then rests on what little holds the order together, and on the shape of the sample that was simulated, so it isn't given as a value. Whether and where the real crystal orders would also depend on quantum fluctuations and on the anisotropy, which is left out. The Curie–Weiss temperature is +1.0 K for these classical spins.", "In our tests this response put near neighbours' couplings up to about 4 meV too far in favour of the order that it started from. With couplings as weak as these, that can decide whether the order is stable, and raise its temperature and its magnons' energies and speeds.", "The remaining notes are on the crystal's structure and ground state.", "Its Eu has a moment of about 6 μB, which marks it as trivalent, or nearly so. The real trivalent ion has no moment in its ground state, since its orbital moment, which is left out here, cancels its spin. r²SCAN+rVV10 also puts its one empty majority-spin 4f level at or just above the Fermi level, which closes any real gap or makes it far too narrow.", "The magnetic order is undecided, since the lowest states are too close to rank with confidence."]}, "run_times": {"this_property": ["r²SCAN+U single point (24 atoms, 36 k-points, spin-polarised, light settings): 8 s on 16 vCPUs (AMD EPYC).", "r²SCAN+U single point with exchange couplings (24 atoms, 64 k-points, spin-polarised): 5.8 min on 32 vCPUs (AMD EPYC).", "UppASD, classical Heisenberg Monte Carlo temperature scan with the model's ground state (4 spins and 204 couplings per cell, supercells of some thousands of spins): 39 s on 16 vCPUs (AMD EPYC).", "Together these used 3.3 vCPU-hours."]}}